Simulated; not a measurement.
{"formula": "Ba8Pt2Ag3", "space_group": "C2/m", "property": "orbital make-up of the electronic states", "method": {"name": "r²SCAN, with Löwdin's projections of the states", "program": "our DFT code", "known_error": "In our tests on 61 crystals, our DFT code and VASP agreed within 0.05 eV on a centre and 1 point on a share nine times in ten, but another choice of orbitals often changes a share by 10 to 60% of itself, and typically moves a centre by 0.1 eV, or by 0.3 for an early metal's d and 0.7 for a metal's p."}, "notes": ["Our DFT code projects the states on free atoms' orbitals, made orthogonal by Löwdin's method, and our own script averages over energy, so counts and shares are approximate.", "The values leave out spin–orbit coupling."], "caution": "Some of these results are doubtful; see the notes after them.", "values": {"filled_shells": null, "shares_at_the_fermi_level_percent": null}, "structure": {"cell": {"a": 16.463, "b": 9.378, "c": 8.043, "beta": 109}, "sites": [["Ba", "4i", 0.1299, 0, 0.7402], ["Ba", "4i", 0.3677, 0, 0.2715], ["Ba", "8j", 0.1372, 0.2436, 0.2715], ["Pt", "4i", 0.2518, 0, 0.5071], ["Ag", "2a", 0, 0, 0], ["Ag", "4h", 0, 0.2492, 0.5]], "relaxed_in": "r²SCAN", "starting_structure": "a calculated one from the Alexandria database"}, "ground_state": {"method": "r²SCAN", "program": "our DFT code", "energy_above_hull_meV_per_atom": 64, "magnetic_order": "ferromagnetic", "kind_of_order_is_decided_in_this_method": false}, "notes_on_the_results": {"notes": ["A run for this analysis departs from the ground state's: a moment differs by 0.73 μB. So one of the two isn't converged, or they are in different states. For that reason its figures, which follow, don't count as the crystal's values. Filled states per atom, of the shells that this analysis covers, with their centre, and in brackets their mean energies around the 10% and the 90% mark: Ba 5p, 6.0 electrons at −14.44 eV (−14.68 to −14.23); Pt 5d, 9.5 electrons at −3.01 eV (−3.17 to −2.82); Ag 4d, 9.9 electrons at −5.17 eV (−5.31 to −4.97). Energies are from the Fermi level, and states are counted down to −12 eV, or −17 for Ba 5p. A shell may have gaps between its marks, and a little weight in a distant band can pull either one far out.", "A run for this analysis departs from the ground state's: a moment differs by 0.73 μB. So one of the two isn't converged, or they are in different states. For that reason its figures, which follow, don't count as the crystal's values. States at the Fermi level, per eV and per atom of each element: Ba 5d 0.718, Pt 5d 0.041 and Ag 4d 0.012. So the states there are 65% Ba 5d, 1% Pt 5d and 33% in other orbitals. The d shell of Ba is wide enough to take in part of its neighbours' states, so its share can be too high. All the states, of both spins, per eV and atom: 0.676 at the Fermi level. Below it they average 0.592 over 0.3 eV and 0.462 over 1.5 eV, and above it 0.850 and 1.395. Within 1.5 eV of the Fermi level, and averaged over about 0.1 eV, that density is highest (1.96) at +1.35 eV. Unaveraged, it is under 0.002, as in a gap or a very light band, from about −2.08 to −1.38 eV.", "The remaining notes are on the crystal's structure and ground state.", "The magnetic order is undecided, since no order with opposed spins was tried. DFT often gives a metal weak moments that the real one lacks, so this one's may not be real."]}, "run_times": {"this_property": ["Our DFT code, r²SCAN single point with density of states, 4 runs (13 atoms, 9×9×9 k-mesh for the density of states, spin-polarised): from 5.9 min (7×7×7 k-mesh) to 12 min (5×5×5 k-mesh) on 16 vCPUs, summing to 35 min.", "Of these, the runs added for the analysis of the shells (methods run: r²SCAN) used 4.1 vCPU-hours.", "Of these, the runs added for the analysis of the Fermi level (methods run: r²SCAN) used 5.2 vCPU-hours.", "A calculation may also rest on runs that weren't added for it."]}}